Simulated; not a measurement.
{"what": "The least recoil energy that knocks Hf off a surface, as in sputtering and in the ion step of plasma atomic layer etching", "surface": "aminated monoclinic HfO₂(001), with 3.8 bridging NH₂ and 3.8 bridging OH per nm²", "kick": "It's given to the Hf atom, along the outward normal.", "series": "Other records change the material, its ending, the modifier, its coverage, the kicked atoms or the angle.", "method": "Born–Oppenheimer molecular dynamics in plane-wave PAW DFT, with r²SCAN in VASP, a cutoff of 400 eV and no dipole correction. It has Γ alone, Gaussian smearing of 0.08 eV, whose free energy it follows, and the PAW files H, Hf_pv, N and O.", "search": "The kicked atoms are given one common velocity, and the rest start still, at 0 K. Velocity Verlet moves them on VASP's forces, with no thermostat and a time step that keeps each move under about 0.1 Å. As bonds stretch, the electrons are solved again from spin-polarised starts, and a lower state is taken. A trial near the threshold then goes back to about where that state became the lower. The energy that it still gains is added to the outward motion of the kicked atoms and their ligands. A trial ends once the leading atom has turned back, or has come clear, with whatever it carries, by 2.5 Å more than the covalent radii's sum and at least 4 Å, or by 0.8 Å less once it's over the whole slab and pulled by under 0.2 eV/Å. One that does neither in 1.6 ps or 700 steps, or that nears the slab's next image, counts as not leaving. One that is clear counts as leaving if it has energy to spare. That is its kinetic energy along the normal, less the binding that remains and the numerical drift of the total energy, of which a hot molecule, or one with atoms that weren't kicked, is charged only its rise's share. The binding comes from the slab and the fragment calculated apart, each neutral and as it stands. Kicks are tried until one that takes it off and one that doesn't lie within 6%. That assumes that a stronger kick never does less, which can fail where the atom runs into others or can take them with it. Where that seemed likely, a weaker kick was tried too.", "limits": "This is one site and one direction, and counts only the first flight. What leaves is taken to be neutral, and the electrons stay in their lowest state that was found. Their total spin is free to change, which a real flight may be too quick for, and would then cost more. There are no vibrations, which would spread the threshold, and no spin–orbit coupling, which would lower it for a heavy open-shell atom. It isn't the ion energy at which sputtering begins, since an ion passes on only part of its energy, and that has to be turned outwards.", "check_against_measurements": "Three thresholds in r²SCAN were checked against electron-beam damage. A threshold's largest part is the energy to free an atom, which was checked by 24 elements' cohesive energies, without zero-point or spin–orbit terms. In r²SCAN those are a mean of 0.36 eV (6%) off, and the differences between elements 0.51 eV (25%), of which 94% have the right sign. The three thresholds meet the marks that were set beforehand, and those differences miss theirs, of 20%. Neither check has a surface of this sort, so it's unchecked.", "slab": "Hf₃₂H₂₄N₈O₆₄, over 106 Å². The slab was cut from the bulk crystal, with 4 trilayers, of which the lowest is held. NH₃ was split on it, at places that were sought with the learned potential PET-MAD and ranked in r²SCAN+rVV10. Its back has the same ending, which is held too. A search found a rearranged form of the unmodified surface that r²SCAN+rVV10 puts 0.52 eV a cell lower, which wasn't used. Its lattice is r²SCAN+rVV10's, from our DFT code. Its free atoms were relaxed in r²SCAN in VASP, to a largest force of 0.04 eV/Å.", "threshold_in_r²SCAN": {"eV": 12.0, "between_eV": [11.65, 12.29], "found": "as the middle of those two kicks, to within 2.7%", "the_Hf_leaves_just_above_it_as": "HfO(NH₂)(OH)"}, "the_kicked_atoms": {"about": "In r²SCAN, before the kick. Bonds are judged by distance, up to 1.25 times the covalent radii's sum, but none is counted between a compound's cations, and only one for an H on a non-metal. Bader's charges scatter by about 0.1 e between like atoms.", "kicked_mass_Da": 178.5, "depth_of_the_Hf_under_the_highest_atom_Å": 2.15, "bonds_to_the_rest_Å": {"Hf–O": [1.98, 2.05, 2.06, 2.14, 2.19], "Hf–N": [2.2]}, "in_the_way": "Going straight, a kicked Hf would pass 1.75 Å from N 116. They're 2.20 Å apart at rest, and their covalent radii sum to 2.46. That atom is carried off too.", "Bader_charges_e": {"the_kicked_Hf": 2.56, "mean_of_the_atoms_that_hold_it": {"N": -1.41, "O": -1.32}}, "the_slab's_gap_on_these_k_points_eV": 4.31}, "frozen_removal_energy": {"about": "The energy to take the kicked atoms far away with every atom frozen, theirs and the slab's, as single points on the r²SCAN structure. The slab and the free atoms are each neutral, and each the lowest that a few starting spins led to. The other methods start from r²SCAN's electronic states, and only rVV10 has long-range dispersion. Nothing relaxes, so it's more than a desorption energy.", "eV": {"r²SCAN": 23.49, "r²SCAN+rVV10": 23.82, "PBEsol": 23.75, "RPBE": 21.19, "HSE06": 23.66}, "the_methods": "agree that it costs energy", "spread_eV": 2.63, "spread_%_of_r²SCAN's": 11.2, "moments_in_r²SCAN_μB": {"free Hf": 2, "the slab that is left": 4.0}}, "trials_in_r²SCAN": [{"kick_eV": 11.65, "outcome": "the Hf turned back", "after_fs": 777, "steps_calculated": 519, "highest_rise_Å": 4.54, "drift_of_the_total_energy_%_of_the_kick": 11.8}, {"kick_eV": 12.29, "outcome": "HfO(NH₂)(OH) leaves", "after_fs": 531, "steps_calculated": 354, "highest_rise_Å": 6.12, "binding_that_remains_eV": 0.06, "spare_eV": 0.26, "drift_of_the_total_energy_%_of_the_kick": 8.6}, {"kick_eV": 19.91, "outcome": "HfO(NH₂)(OH) leaves", "after_fs": 229, "steps_calculated": 161, "highest_rise_Å": 6.58, "kinetic_energy_along_the_normal_eV": 7.72, "binding_that_remains_eV": 0.05, "spare_eV": 7.36, "drift_of_the_total_energy_%_of_the_kick": 3.4}, {"kick_eV": 33.18, "outcome": "HfO(NH₂)(OH) leaves", "after_fs": 142, "steps_calculated": 125, "highest_rise_Å": 6.16, "kinetic_energy_along_the_normal_eV": 19.32, "binding_that_remains_eV": 0.06, "spare_eV": 18.96, "drift_of_the_total_energy_%_of_the_kick": 1.7}], "the_slowest_flight_that_left": {"about": "In r²SCAN, after the kick of 12.29 eV. The rise, the kinetic energy and the pull are along the normal, for the centre of mass of the kicked atoms with any ligands that hung on them, less any that have broken away. Their moment is that within the PAW spheres, which hold only part of it.", "columns": ["fs", "rise_Å", "kinetic_energy_eV", "the_cell's_potential_energy_eV", "pull_back_eV_per_Å", "moment_μB"], "rows": [[14.8, 9.86, 1.89, 6.84, 0.0], [31.3, 1.01, 7.01, 3.91, 4.71, 0.0], [50.8, 1.5, 4.95, 5.76, 3.78, 0.0], [76.3, 2.02, 2.74, 7.4, 4.41, 0.0], [109.3, 2.51, 1.92, 8.4, 0.42, 0.0], [154.3, 3.02, 1.12, 8.75, -0.58, 0.0], [206.8, 3.51, 0.81, 9.19, -1.3, 0.0], [260.8, 4.01, 0.71, 9.49, -1.53, 0.0], [325.3, 4.5, 0.55, 9.4, -0.11, 0.0], [394.3, 5.01, 0.68, 9.91, -1.96, 0.0], [454.3, 5.51, 0.56, 9.79, 0.03, 0.0], [515.8, 6.01, 0.64, 10.2, 1.89, 0.0]], "hardest_pull_eV_per_Å": 6.86, "at_a_rise_of_Å": 0.47, "as_HfO(NH₂)(OH)_comes_clear": {"angle_from_the_normal_deg": 31, "kinetic_energy_of_its_sideways_motion_eV": 0.19, "kinetic_energy_of_its_rotation_and_vibration_eV": 0.59, "kinetic_energy_of_the_slab_eV": 2.03, "largest_move_of_an_atom_of_the_slab_Å": 1.47}}, "least_energy_of_a_particle_that_could_give_the_kick": {"about": "By the kinematics of one elastic head-on collision, from the r²SCAN threshold. They hold only for one direct hit from behind the atom, as by an electron that has crossed a thin foil, and aren't thresholds for a plasma's ions.", "an_ion_eV": {"He": 139.0, "Ne": 32.8, "Ar": 20.0, "Kr": 13.8, "Xe": 12.3}, "an_electron_keV": 610.0}, "tests_of_the_method": {"The frozen removal energy in r²SCAN on a shifted 2×2 mesh": {"eV": 23.52, "difference_eV": 0.03, "difference_%": 0.1}}, "structure": {"about": "In Å, with atoms counted from 0.", "cell": [[10.179, 0.0, 0.0], [0.0, 10.368, 0.0], [0.0, 0.0, 26.4]], "symbols": ["H", "H", "H", "H", "H", "H", "H", "H", "N", "N", "N", "N", "O", "O", "O", "O", "H", "H", "H", "H", "O", "O", "O", "O", "Hf", "Hf", "Hf", "Hf", "Hf", "Hf", "Hf", "Hf", "O", "O", "O", "O", "O", "O", "O", "O", "O", "O", "O", "O", "O", "O", "O", "O", "Hf", "Hf", "Hf", "Hf", "Hf", "Hf", "Hf", "Hf", "O", "O", "O", "O", "O", "O", "O", "O", "O", "O", "O", "O", "O", "O", "O", "O", "Hf", "Hf", "Hf", "Hf", "Hf", "Hf", "Hf", "Hf", "O", "O", "O", "O", "O", "O", "O", "O", "O", "O", "O", "O", "O", "O", "O", "O", "Hf", "Hf", "Hf", "Hf", "Hf", "Hf", "Hf", "Hf", "O", "O", "O", "O", "H", "H", "H", "H", "O", "O", "O", "O", "N", "N", "N", "N", "H", "H", "H", "H", "H", "H", "H", "H"], "positions": [[9.374, 1.047, 2.0], [4.287, 6.232, 2.0], [9.374, 6.232, 2.001], [4.284, 1.05, 2.001], [3.101, 7.232, 2.486], [8.188, 2.046, 2.488], [8.187, 7.23, 2.488], [3.098, 2.048, 2.49], [3.769, 6.544, 2.813], [8.857, 1.359, 2.814], [8.856, 6.543, 2.814], [3.767, 1.36, 2.815], [9.518, 9.146, 3.258], [4.428, 9.146, 3.258], [4.429, 3.962, 3.258], [9.518, 3.962, 3.258], [0.519, 5.203, 3.366], [5.608, 0.019, 3.366], [0.518, 0.019, 3.366], [5.607, 5.203, 3.37], [1.146, 5.924, 3.638], [1.145, 0.739, 3.639], [6.234, 0.739, 3.64], [6.234, 5.924, 3.642], [2.993, 4.974, 4.156], [8.082, 4.974, 4.157], [8.082, 10.158, 4.157], [2.992, 10.158, 4.157], [10.161, 2.412, 4.382], [5.071, 7.597, 4.382], [5.071, 2.412, 4.382], [10.16, 7.596, 4.382], [1.775, 3.385, 4.637], [1.775, 8.568, 4.637], [6.864, 8.569, 4.637], [6.864, 3.384, 4.637], [3.574, 6.424, 5.47], [8.664, 1.239, 5.47], [8.663, 6.423, 5.471], [3.574, 1.24, 5.471], [4.029, 9.087, 5.778], [4.03, 3.903, 5.778], [9.119, 9.086, 5.778], [9.119, 3.902, 5.778], [5.872, 1.689, 6.323], [0.783, 1.689, 6.323], [0.782, 6.873, 6.323], [5.871, 6.874, 6.324], [7.55, 2.776, 6.654], [2.46, 7.96, 6.653], [2.46, 2.776, 6.653], [7.55, 7.96, 6.654], [4.7, 5.41, 7.111], [9.79, 0.226, 7.111], [4.7, 0.226, 7.111], [9.79, 5.409, 7.111], [6.406, 4.295, 7.373], [1.316, 4.295, 7.373], [6.406, 9.479, 7.373], [1.316, 9.479, 7.373], [3.133, 6.518, 8.038], [8.222, 1.334, 8.038], [8.222, 6.518, 8.038], [3.133, 1.334, 8.038], [8.711, 9.026, 8.338], [3.621, 3.842, 8.338], [8.711, 3.842, 8.338], [3.621, 9.026, 8.338], [0.345, 0.876, 9.008], [5.434, 0.875, 9.008], [0.345, 6.059, 9.008], [5.434, 6.059, 9.008], [2.055, 4.948, 9.264], [2.055, 10.132, 9.264], [7.144, 10.132, 9.264], [7.144, 4.948, 9.264], [4.292, 2.403, 9.72], [9.382, 7.587, 9.72], [9.382, 2.403, 9.72], [4.292, 7.587, 9.72], [5.982, 3.47, 10.034], [0.892, 3.471, 10.034], [5.982, 8.655, 10.034], [0.892, 8.655, 10.034], [2.721, 6.457, 10.6], [2.721, 1.273, 10.6], [7.81, 6.457, 10.6], [7.81, 1.273, 10.6], [8.275, 9.121, 10.903], [3.185, 3.936, 10.903], [3.185, 9.121, 10.903], [8.275, 3.936, 10.903], [4.97, 6.996, 11.744], [4.97, 1.812, 11.745], [10.059, 1.812, 11.744], [10.059, 6.996, 11.744], [6.767, 2.763, 11.979], [6.766, 7.947, 11.979], [1.677, 2.763, 11.979], [1.677, 7.947, 11.979], [8.841, 0.216, 12.217], [3.752, 0.216, 12.217], [3.752, 5.4, 12.217], [8.841, 5.4, 12.217], [5.612, 4.451, 12.68], [5.612, 9.635, 12.68], [0.523, 9.635, 12.68], [0.523, 4.451, 12.68], [6.236, 5.171, 12.98], [1.146, 10.355, 12.979], [1.147, 5.171, 12.979], [6.236, 10.355, 12.979], [2.319, 6.416, 13.121], [7.409, 1.232, 13.121], [7.409, 6.416, 13.121], [2.319, 1.232, 13.121], [8.07, 9.016, 13.551], [2.981, 3.831, 13.551], [2.981, 9.015, 13.55], [8.071, 3.832, 13.551], [8.736, 8.319, 13.876], [3.648, 3.134, 13.876], [3.647, 8.318, 13.875], [8.737, 3.134, 13.876], [2.461, 4.137, 14.371], [7.55, 9.321, 14.37], [7.55, 4.137, 14.371], [2.461, 9.32, 14.37]], "held_atoms": [0, 1, 2, 3, 4, 5, 6, 7, 8, 9, 10, 11, 12, 13, 14, 15, 16, 17, 18, 19, 20, 21, 22, 23, 24, 25, 26, 27, 28, 29, 30, 31, 32, 33, 34, 35, 36, 37, 38, 39], "kicked_atoms": [100], "direction_of_the_kick": [0, 0, 1], "moves_of_over_0.2_Å_by_the_end_of_the_trial_at_12.29_eV": {"Hf 78": [0.05, -0.16, 0.13], "Hf 79": [-0.06, -0.09, -0.19], "O 92": [0.07, -0.19, -0.27], "O 93": [0.11, -0.19, 0.03], "Hf 96": [-0.02, -0.02, -0.31], "Hf 97": [-0.05, -0.08, -0.28], "Hf 99": [0.05, -0.13, -0.28], "Hf 100": [-0.62, 1.25, 6.12], "O 105": [-0.08, -0.28, 0.19], "O 106": [-3.65, 2.55, 4.13], "H 109": [-5.06, 1.49, 3.39], "H 111": [-0.49, -1.11, 0.82], "O 113": [1.32, -1.49, 5.53], "O 115": [0.23, 0.19, -0.04], "N 116": [1.8, 3.46, 3.82], "N 118": [-0.78, 0.16, -0.19], "N 119": [-0.02, -0.35, -0.24], "H 120": [1.15, 4.99, 2.91], "H 122": [-1.28, 0.15, 0.2], "H 123": [0.11, -0.2, -0.23], "H 125": [3.2, 2.65, 2.9], "H 126": [-0.08, -0.55, -0.22], "H 127": [-0.97, 0.51, -0.65]}}, "run_times": ["r²SCAN relaxation in VASP (128 atoms): 601 s on 32 vCPUs (AMD EPYC).", "single point in VASP (r²SCAN), 7 runs (121 to 128 atoms): 87 to 1,606 s each on 32 vCPUs (AMD EPYC, Intel Xeon).", "single points of a free atom or molecule in VASP, in several spin states (r²SCAN), 4 runs (1 to 7 atoms): 203 to 712 s each on 16 vCPUs (AMD EPYC, Intel Xeon).", "a leg of a r²SCAN trajectory in VASP, 14 runs (128 atoms): 1,298 to 4,773 s each on 32 vCPUs (AMD EPYC, Intel Xeon).", "single points in VASP (r²SCAN, r²SCAN+rVV10, PBEsol, RPBE), 2 runs (127 to 128 atoms): 183 to 835 s each on 32 vCPUs (AMD EPYC).", "single points of a free atom or molecule in VASP, in several spin states (r²SCAN, r²SCAN+rVV10, PBEsol, RPBE) (1 atoms): 642 s on 16 vCPUs (AMD EPYC).", "r²SCAN single point in VASP, with Bader's charges by critic2 (128 atoms): 119 s on 32 vCPUs (AMD EPYC).", "single points in VASP (r²SCAN, HSE06), 2 runs (127 to 128 atoms): 846 to 2,650 s each on 32 vCPUs (AMD EPYC, Intel Xeon).", "single points of a free atom or molecule in VASP, in several spin states (r²SCAN, HSE06) (1 atoms): 798 s on 16 vCPUs (Intel Xeon)."]}